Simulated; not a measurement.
{"formula": "NiSBr", "space_group": "Pmmn", "property": "relaxed structure and formation energy", "method": {"name": "r²SCAN+rVV10", "program": "dft", "known_error": "On layered crystals in our tests, it missed measured formation enthalpies by 0.08 eV per atom and volumes by 1.9% on average. Its competing phases and elements may have used any of our builds. Put on one zero, their energies agreed within 0.13 meV per atom in nine of ten, but about one magnetic run in fifty ended in another state."}, "notes": ["A learned potential took the relaxation's first steps, and DFT finished it. No distortion of lower symmetry was looked for, except any that an order of spins or orbitals brings, so the crystal may be unstable against one.", "The hull is built from a list of measured and predicted phases of these elements, in the same method. Most of those were relaxed by a learned potential and then loosely by DFT, which in a few left the potential's cell as it was.", "In our tests the cohesive energies of 22 transition metals missed by 0.4 eV per atom on average, and a compound carries its elements' errors in proportion.", "The states at the Fermi level are averaged over about 0.1 eV.", "Our list of phases has no other structure of this formula, so none was compared.", "Without a U, r²SCAN+rVV10 can turn an insulating oxide or halide with moments into a metal.", "r²SCAN+rVV10 can give a metal moments that are too large, or that the real one lacks, and can choose the wrong order."], "structure": {"origin_choice": 2, "cell": {"a": 3.345, "b": 4.759, "c": 7.498}, "sites": [["Ni", "2a", 0.25, 0.25, 0.117], ["S", "2b", 0.25, 0.75, 0.0808], ["Br", "2b", 0.25, 0.75, 0.6545]], "relaxed_in": "r²SCAN+rVV10", "before_relaxation": {"source": "a calculated one, made by putting other elements into a structure from the Materials Project or the Crystallography Open Database and relaxing it with the learned potential PET-OMat", "space_group": "Pmmn", "origin_choice": 2, "cell": {"a": 3.383, "b": 4.713, "c": 8.824}, "sites": [["Ni", "2a", 0.25, 0.25, 0.106], ["S", "2b", 0.25, 0.75, 0.0607], ["Br", "2b", 0.25, 0.75, 0.6978]]}}, "values": {"formation_energy_eV_per_atom": -0.439, "energy_above_hull_meV_per_atom": 138, "cohesive_energy_eV_per_atom": 3.6, "band_gap_eV": 0.0, "states_at_fermi_level_per_eV_per_atom": 0.5, "unenhanced_sommerfeld_coefficient_mJ_per_K2_per_mol_of_atoms": 1.17, "density_g_per_cm3": 4.75, "volume_Å3_per_atom": 19.9, "magnetic_order": "antiferromagnetic", "kind_of_order_is_decided_in_this_method": true, "net_moment_μB_per_formula_unit": 0.0, "dimensions_of_bonding": 2, "is_polar": false, "nearest_neighbours_Å": {"Ni–S": 2.24, "Ni–Br": 2.39}, "neighbours": {"Ni": "4 S (2 at 2.24 and 2 at 2.40 Å) and 2 Br at 2.39 Å [NiS₄Br₂ octahedron, angles 86 to 97°]", "S": "4 Ni (2 at 2.24 and 2 at 2.40 Å)", "Br": "2 Ni at 2.39 Å (89° apart)"}, "shortest_distances_of_other_pairs_Å": {"Ni–Ni": 3.35}, "lowest_mixture_of_other_formulas": [{"formula": "NiBr2", "space_group": "R-3m", "share_of_atoms": 0.5, "formation_energy_eV_per_atom": -0.695, "structure_is_from": "the Materials Project"}, {"formula": "NiS2", "space_group": "Pa-3", "share_of_atoms": 0.5, "formation_energy_eV_per_atom": -0.46, "structure_is_from": "the Materials Project"}], "energy_above_that_mixture_meV_per_atom": 138}, "notes_on_the_results": {"notes": ["Through its 4 S and 2 Br, Ni shares edges with 6 Ni, and corners with 2 Ni (Ni–S–Ni 167°).", "The strongest bonds, judged by their lengths, form layers, and the shortest contact between those is Br–Br at 3.72 Å.", "The formation energy is relative to ferromagnetic fcc Ni, orthorhombic S₈ and solid Br₂."]}, "run_times": {"relaxation_and_ground_state": ["r²SCAN+rVV10 single point, 19 runs: from 6 s (6 atoms, 288 k-points, light settings) to 52 s (12 atoms, 120 k-points, spin-polarised, light settings) on 4 vCPUs, summing to 5.2 min.", "r²SCAN+rVV10 single point, 4 runs (spin-polarised, light settings): from 6 s (12 atoms, 144 k-points) to 10 s (24 atoms, 72 k-points) on 16 vCPUs, summing to 32 s.", "r²SCAN+rVV10 single point (6 atoms, 224 k-points, spin-polarised, light settings): 3 s on one H100 GPU.", "r²SCAN+rVV10 relaxation, 3 runs (6 atoms): from 10 s (324 k-points, 6 steps) to 35 s (288 k-points, spin-polarised, 10 steps) on 4 vCPUs, summing to 67 s.", "r²SCAN+rVV10 relaxation, 4 runs: from 10 s (6 atoms, 770 k-points, 7 steps) to 23 s (12 atoms, 384 k-points, spin-polarised, 2 steps) on 16 vCPUs (AMD EPYC), summing to 69 s.", "r²SCAN+rVV10 single point with band energies (12 atoms, 384 k-points, bands at 264 k-points, spin-polarised): 24 s on 16 vCPUs (AMD EPYC).", "Together these used 59 vCPU-minutes and 3 s of an H100."]}}